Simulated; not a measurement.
{"subject": "α-Ga₂O₃ with H on 1.04% of the O sites (6.5×10²⁰ cm⁻³)", "series": ["Dopants on 1.04% of the O sites of α-Ga₂O₃ (6.5×10²⁰ cm⁻³)", "H on O in α-Ga₂O₃"], "host": {"name": "α-Ga₂O₃", "space_group": "R-3c", "conventional_vectors_ang": {"a": [4.986, 0.0, 0.0], "b": [-2.493, 4.318, 0.0], "c": [0.0, 0.0, 13.444]}, "about": "Its lattice was relaxed beforehand in our DFT code, with r²SCAN.", "conduction_edge_at": "Γ", "valence_edge_at": "0.45 of the way from Γ to X"}, "cell": {"about": "One neutral dopant in a periodic cell with the undoped lattice, so the dopants form an ordered array, all of them substitutional, with no pairs, clusters or compensating defects. It doesn't show whether so much can be dissolved, or how much of it would be active in a real sample. In particular, one neutral dopant can't form a negative DX centre by taking another's electron.", "formula": "Ga64O95H", "nearest_dopants_apart_ang": 12.4, "vectors_ang": [[9.971, 5.757, 4.481], [-9.971, 5.757, 4.481], [0.0, -11.514, 4.481]]}, "structure": {"method": "r²SCAN in VASP 6.6.1 (our patched build), on a k-mesh of 3×3×3, through Γ, with our own optimiser. PBEsol first relaxed 6 starts with no symmetry in a cell of 80 atoms: the dopant on its site, with its neighbours moved out or in, with a bond broken in either of two ways, and shaken. r²SCAN then relaxed the lowest few there, each with the symmetry that it nearly had, and the best once more with no symmetry and a bond stretched. The lowest, and up to three others that might be lower at this concentration, were then relaxed in this cell. A form with less symmetry is taken only if it's lower by about 0.03 eV. In r²SCAN, a dopant whose valence differs from the replaced atom's began with a moment, and unless one is given lost it, or was lower without it. A hybrid's own relaxation, which wasn't run, might trap a carrier that this leaves free.", "site": "O site, beside 4 Ga", "point_group": "2", "keeps_the_site's_symmetry": true, "dopant's_move_ang": 0.28, "bonds_ang": ["Ga 1.841", "Ga 1.841", "Ga 2.413", "Ga 2.413"], "the_replaced_atom's_bonds_ang": ["Ga 1.927", "Ga 1.927", "Ga 2.071", "Ga 2.071"], "atoms_near_the_dopant_ang": ["H 0.000 0.000 0.000", "Ga 0.736 1.448 -0.867", "Ga 0.736 -1.449 0.867", "Ga -1.890 -0.007 1.500", "Ga -1.890 0.007 -1.500", "O 1.466 0.129 -2.234", "O 1.466 -0.129 2.234", "O -0.808 1.409 -2.204", "O -0.808 -1.409 2.204", "O 2.443 -1.307 0.003", "O 2.443 1.307 -0.003", "O -2.486 1.261 -0.007", "O -2.486 -1.261 0.007", "O -1.012 -1.527 -2.192", "O -1.012 1.527 2.192", "O -0.042 -2.978 0.007", "O -0.042 2.977 -0.007", "Ga 0.707 -1.438 -3.068", "Ga 0.707 1.438 3.068", "Ga -1.774 -2.871 -0.819", "Ga -1.774 2.871 0.819", "Ga 3.213 -0.004 -1.418", "Ga 3.213 0.004 1.418", "O 1.456 2.744 -2.251", "O 1.456 -2.744 2.251", "O 1.683 -2.873 -2.238", "O 1.683 2.873 2.238", "Ga 0.716 -1.436 3.680", "Ga 0.716 1.436 -3.680"]}, "lattice_strain": {"method": "r²SCAN in VASP 6.6.1 (our patched build): the doped cell's stress, less the undoped cell's and corrected for the plane waves' cutoff and the forces left on its atoms, over the host's stiffness. This is the strain that would free the cell, to first order, averaged over the dopant's orientations. It includes the free carriers' own effect. The bands below are at the undoped lattice, and the gap's further change is the undoped host's under this strain, in r²SCAN.", "known_error": "Against measured lattices, for 17 dopants in Si, Ge, diamond, GaAs, GaSb and two oxides, the median error in the strain over the dopants' density was 0.25 Å³, or 9%, with every sign right, which passed our check. In those oxides, Nb's in SrTiO₃ was 1% too large, and Sn's in In₂O₃ 37% too small. It has no layered host.", "mean_linear_strain_percent": 0.14, "by_axis_percent": {"across c": 0.149, "along c": 0.121}, "linear_strain_over_the_dopants'_density_ang3": 2.16, "gap's_further_change_eV": -0.047}, "bands": {"method": "Each method is a self-consistent run in VASP 6.6.1 (our patched build) on the structure above, with a Gaussian smearing of 0.08 eV and no spin–orbit coupling. Our own script unfolds its orbitals by projecting them on the host's Bloch states. A doped cell's band edge is where most of the weight of the host's edge state has gone, so the dopant's own states may lie in the gap beyond it. Where the dopant splits degenerate states, an edge or valley is the mean of those that fold onto one k-point of the cell. Changes are from the same cell with no dopant, and an edge's own shift is against the mean potential at the cores of the host's atoms beyond the dopant's neighbours. A share on an atom is that of the weight within all the atoms' spheres. Carriers count as free where over half of their orbital (or 35%, if that gives a whole number of them) lies on the host's few states nearest the edge, or nearly all on its nearest dozen, and the edge itself holds some. Two filled orbitals that share one such state evenly count as one. The plane waves reach 430 eV, with the PAW files Ga_d_GW, H_GW and O_GW. The undoped host's Fermi surface for that many carriers comes from fine k-meshes of its primitive cell, in the same method, at 0 K, and gives the rigid bands' values. The unfolded band's shift and slope at one pair of k-points then give the values with the dopant, and those with the same carriers in a uniform background in its place. Those points lie away from the array's Bragg planes, on HSE06's surface for the nearest of 0.5, 1, 2 or 3 carriers in the cell. An ordered array also slows an orbital just by mixing in the host's states that it folds nearby, as a random alloy wouldn't. So the slope is divided by that which the same mixture of up to 14 of the nearest would have in the rigid bands. The Fermi level and the edges keep the array's repulsion between those states, except among nearly level ones, whose mean is taken. The optical mass is ne²/ε₀ωp², with ωp unscreened, so a measured plasma edge lies lower by about √ε∞. It has no enhancement by phonons. None of these functionals has the carriers' dynamical screening, which narrows a real doped crystal's gap, and only the hybrid has part of their exchange. The array folds host states near the conduction edge onto each other, and the dopant's self-consistent potential mixes them. The scattering potential is the root-mean-square matrix element between those that first become nearly level, about 1.04 eV from the edge and 0.59 Å⁻¹ apart, times the cell's volume. Where a second band is nearly level at the same wavevector, the mean includes the element with it too, which may be zero by symmetry. In the Born approximation the rate of scattering between them goes as its square. It isn't a mobility, and says nothing of scattering between other states. It's left out where the dopant mixes them strongly with further levels.", "known_error": "The masses missed our check against measured plasma energies: for 10 pairs of host and dopant, HSE06's median error was 32%, and the meta-GGAs' 19 to 34%. In HSE06, Mo in In₂O₃ got no mass, and counts as a miss. P in Ge was within 1%, Sn in In₂O₃ about 10% too light, C in GaAs 45% too heavy, and Nb in SrTiO₃ 65% too light. Two labs' masses for Al in ZnO themselves differ by a factor of 1.8. The rise of the absorption edge, or of the Fermi level over the valence edge, missed our check: for 10 donors in oxides and GaN, HSE06's was always above the measured one, by a median of 0.24 eV, or 82%, and the meta-GGAs' by 0.23 to 0.29 eV. It had the right order in 39 of the 41 pairs of one lab's samples that differ by over 0.05 eV. The gap's narrowing by carriers missed our check: for Si in β-Ga₂O₃ and Zn in GaAs, HSE06 gave only about 12% of that inferred from measurements, and the meta-GGAs about 5%. In our tests on F in ZnO and Al in Si, a cutoff of 620 eV with finer grids moved the meta-GGAs' change of gap, Fermi level and mass by at most 1%. For Al in 54 atoms of Si, a finer k-mesh moved HSE06's by 3%, 1% and under 1%. The array's shape matters. For 147 dopants in two shapes of cell, scaled to one concentration, r²SCAN's change of gap differed by a median of 0.012 eV (28% of it), and for one in ten by over 0.04 eV, or more than its own size. Between two shapes of cell, for 120 donors and acceptors in r²SCAN, the dopant's effect on the Fermi level differed by a median of 0.006 eV (2% of its depth), and for one in ten by over 0.04 eV (9%). Its effect on the mass differed by under 4% of the mass for nine in ten. ", "r²SCAN, a meta-GGA": {"k_mesh": "3×3×3, through Γ", "spin": "It was run without spin.", "outcome": "Each dopant gives 1 free electron to the host's conduction band, or 6.5×10²⁰ cm⁻³.", "undoped_gap_eV": 3.513, "gap_change_eV": 0.089, "conduction_edge": {"shift_eV": 0.071, "weight_kept_percent": 97, "on_the_dopant_percent": 0.7}, "valence_edge": {"shift_eV": -0.018, "weight_kept_percent": 96, "on_the_dopant_percent": 0.0}, "free_electrons": {"with_the_dopant": {"fermi_level_above_the_conduction_edge_eV": 0.804, "fermi_level_above_the_valence_edge_eV": 4.406, "optical_mass_in_electron_masses": 0.411, "unscreened_plasma_energy_eV": 1.47}, "undoped_in_a_uniform_background": {"gap_change_eV": -0.009, "fermi_level_above_the_conduction_edge_eV": 0.885, "optical_mass_in_electron_masses": 0.373, "unscreened_plasma_energy_eV": 1.55}, "undoped_with_rigid_bands": {"fermi_level_above_the_conduction_edge_eV": 0.883, "optical_mass_in_electron_masses": 0.373, "optical_mass_by_axis": {"across c": 0.368, "along c": 0.384}, "unscreened_plasma_energy_eV": 1.55, "states_at_the_fermi_level_per_eV_cm3": 1.3e+21}, "rigid_bands'_change_with_spin_orbit_coupling": {"fermi_level's_depth_eV": 0.0, "optical_mass_percent": 0}}, "band_at_the_fermi_surface": {"slope_over_the_undoped_band's": 0.91, "with_only_the_seven_nearest_put_down_to_the_array": 0.91, "with_the_array's_own_slowing": 0.88, "weight_kept_percent": 91, "on_the_dopant_percent": 0.4, "on_the_replaced_atom_when_undoped_percent": 0.5}, "scattering_potential_for_electrons_eV_ang3": 200.0, "notes": ["The dopant's effect on the Fermi level's depth is uncertain. Against the uniform background it's -0.08 eV by the sampled k-points, but -0.12 eV by the two cells' own k-meshes, of a depth of 0.80 eV."]}, "TASK, a meta-GGA made for band gaps": {"k_mesh": "3×3×3, through Γ", "spin": "It was run without spin.", "outcome": "Each dopant gives 1 free electron to the host's conduction band, or 6.5×10²⁰ cm⁻³.", "undoped_gap_eV": 4.573, "gap_change_eV": 0.066, "conduction_edge": {"shift_eV": 0.049, "weight_kept_percent": 97, "on_the_dopant_percent": 0.6}, "valence_edge": {"shift_eV": -0.017, "weight_kept_percent": 96, "on_the_dopant_percent": 0.0}, "free_electrons": {"with_the_dopant": {"fermi_level_above_the_conduction_edge_eV": 0.737, "fermi_level_above_the_valence_edge_eV": 5.376, "optical_mass_in_electron_masses": 0.45, "unscreened_plasma_energy_eV": 1.41}, "undoped_in_a_uniform_background": {"gap_change_eV": -0.018, "fermi_level_above_the_conduction_edge_eV": 0.825, "optical_mass_in_electron_masses": 0.386, "unscreened_plasma_energy_eV": 1.52}, "undoped_with_rigid_bands": {"fermi_level_above_the_conduction_edge_eV": 0.822, "optical_mass_in_electron_masses": 0.387, "optical_mass_by_axis": {"across c": 0.381, "along c": 0.401}, "unscreened_plasma_energy_eV": 1.52, "states_at_the_fermi_level_per_eV_cm3": 1.4e+21}}, "band_at_the_fermi_surface": {"slope_over_the_undoped_band's": 0.86, "with_only_the_seven_nearest_put_down_to_the_array": 0.86, "with_the_array's_own_slowing": 0.82, "weight_kept_percent": 85, "on_the_dopant_percent": 0.4, "on_the_replaced_atom_when_undoped_percent": 0.5}, "scattering_potential_for_electrons_eV_ang3": 220.0, "notes": ["The dopant's effect on the Fermi level's depth is uncertain. Against the uniform background it's -0.09 eV by the sampled k-points, but -0.14 eV by the two cells' own k-meshes, of a depth of 0.74 eV."]}, "LAK, a meta-GGA made for gaps and bonding": {"k_mesh": "3×3×3, through Γ", "spin": "It was run without spin.", "outcome": "Each dopant gives 1 free electron to the host's conduction band, or 6.5×10²⁰ cm⁻³.", "undoped_gap_eV": 3.834, "gap_change_eV": 0.083, "conduction_edge": {"shift_eV": 0.066, "weight_kept_percent": 97, "on_the_dopant_percent": 0.7}, "valence_edge": {"shift_eV": -0.018, "weight_kept_percent": 96, "on_the_dopant_percent": 0.0}, "free_electrons": {"with_the_dopant": {"fermi_level_above_the_conduction_edge_eV": 0.786, "fermi_level_above_the_valence_edge_eV": 4.703, "optical_mass_in_electron_masses": 0.417, "unscreened_plasma_energy_eV": 1.46}, "undoped_in_a_uniform_background": {"gap_change_eV": -0.006, "fermi_level_above_the_conduction_edge_eV": 0.865, "optical_mass_in_electron_masses": 0.376, "unscreened_plasma_energy_eV": 1.54}, "undoped_with_rigid_bands": {"fermi_level_above_the_conduction_edge_eV": 0.864, "optical_mass_in_electron_masses": 0.376, "optical_mass_by_axis": {"across c": 0.37, "along c": 0.388}, "unscreened_plasma_energy_eV": 1.54, "states_at_the_fermi_level_per_eV_cm3": 1.3e+21}}, "band_at_the_fermi_surface": {"slope_over_the_undoped_band's": 0.9, "with_only_the_seven_nearest_put_down_to_the_array": 0.9, "with_the_array's_own_slowing": 0.87, "weight_kept_percent": 90, "on_the_dopant_percent": 0.4, "on_the_replaced_atom_when_undoped_percent": 0.5}, "scattering_potential_for_electrons_eV_ang3": 200.0, "notes": ["The dopant's effect on the Fermi level's depth is uncertain. Against the uniform background it's -0.08 eV by the sampled k-points, but -0.12 eV by the two cells' own k-meshes, of a depth of 0.79 eV."]}, "no_result": {"HSE06": "It wasn't run in this cell."}, "agreement": "The methods agree on the number of free carriers. At the undoped lattice the gap widens in r²SCAN, TASK and LAK. Against the rigid bands', the optical mass rises in r²SCAN, TASK and LAK."}, "run_times": ["PBEsol relaxation of a doped cell in VASP, 6 runs (80 atoms): 302 to 784 s each on 8 vCPUs (AMD EPYC, Intel Xeon).", "r²SCAN relaxation of a doped cell in VASP, 3 runs (80 to 160 atoms): 2,074 to 8,537 s each on 32 vCPUs (AMD EPYC, Intel Xeon).", "r²SCAN bands of the doped cell in VASP (160 atoms): 4,125 s on 32 vCPUs (AMD EPYC).", "r²SCAN bands of the undoped cell in VASP (160 atoms): 2,200 s on 32 vCPUs (AMD EPYC).", "r²SCAN bands of the undoped cell with carriers in a uniform background in VASP (160 atoms): 1,874 s on 32 vCPUs (Intel Xeon).", "TASK bands of the doped cell in VASP (160 atoms): 4,009 s on 32 vCPUs (Intel Xeon).", "TASK bands of the undoped cell in VASP (160 atoms): 2,181 s on 32 vCPUs (AMD EPYC).", "TASK bands of the undoped cell with carriers in a uniform background in VASP (160 atoms): 2,234 s on 32 vCPUs (AMD EPYC).", "LAK bands of the doped cell in VASP (160 atoms): 4,265 s on 32 vCPUs (AMD EPYC).", "LAK bands of the undoped cell in VASP (160 atoms): 1,767 s on 32 vCPUs (AMD EPYC).", "LAK bands of the undoped cell with carriers in a uniform background in VASP (160 atoms): 1,896 s on 32 vCPUs (Intel Xeon).", "r²SCAN stress of the doped cell in VASP (160 atoms): 3,631 s on 32 vCPUs (AMD EPYC).", "r²SCAN stress of the undoped cell in VASP (160 atoms): 3,319 s on 32 vCPUs (AMD EPYC)."]}